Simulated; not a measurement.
{"formula": "GaO(OH)", "space_group": "Pmn2_1", "property": "Seebeck coefficient against doping and temperature", "of": {"carriers": "electrons"}, "method": {"name": "Boltzmann equation at a constant relaxation time, on HSE06's bands with spin–orbit coupling, as our own script fitted them to its levels and r²SCAN's", "program": "The DFT code and BoltzTraP2 26.3.1", "known_error": "In our only tests with gaps over 1 eV in r²SCAN, on three oxides and TiCoSb, whose gaps reach 2.2 eV, it fell short of all 14 measured coefficients, typically by a third."}, "notes": ["BoltzTraP2 interpolated the bands from 326 k-points that symmetry leaves distinct, and misses further points near the edges by about 1 meV.", "Each mass is that of one parabolic band with as many electrons and the same conductivity or Seebeck coefficient.", "The values without an axis are for grains of all orientations side by side.", "While one sign of carrier conducts, the coefficient depends on how the relaxation time changes with energy, and not on its length. The second set of values has scattering in proportion to the density of states, which in doped crystals missed measurements by more, nearly always falling short, and sometimes had the wrong sign.", "The highest power factor is sought among the dopings of 10¹⁷ to 10²¹ per cm³ that give the coefficient the carriers' own sign, and leave the Fermi level within 0.5 eV of the gap.", "Doping only moves the Fermi level in the static crystal's bands, which is crude at 10²¹ per cm³. Phonon drag and polarons are left out, and whether the crystal can be so doped or so heated isn't calculated.", "The remaining notes are on the crystal's structure and ground state.", "A real form can lie above another if it is made at high pressure or temperature. DFT can also misrank two forms, as r²SCAN puts rutile above anatase, and hcp Co above bcc.", "The gap in r²SCAN is typically 20 to 30% too narrow, by our tests."], "caution": "Some of these results are doubtful; see the notes after them.", "values": {"net_doping_per_cm3": [1e+18, 1e+19, 1e+20, 1e+21], "seebeck_coefficient_microvolt_per_K": {"300 K": [-347, -162, -45, null], "600 K": [-436, -243, -86, null], "900 K": [-489, -294, -122, null]}, "seebeck_coefficient_with_scattering_by_density_of_states_microvolt_per_K": {"300 K": [-298, -124, -27, null], "600 K": [-388, -198, -55, null], "900 K": [-440, -246, -83, null]}, "seebeck_coefficient_by_axis_microvolt_per_K": {"a": {"300 K": [-347, -163, -45, null], "600 K": [-436, -243, -87, null], "900 K": [-490, -294, -122, null]}, "b": {"300 K": [-346, -162, -44, null], "600 K": [-435, -242, -86, null], "900 K": [-488, -293, -120, null]}, "c": {"300 K": [-347, -163, -45, null], "600 K": [-436, -243, -87, null], "900 K": [-490, -295, -122, null]}}, "conductivity_over_relaxation_time_1e18_per_ohm_m_s": {"300 K": [0.087, 0.87, 8.1, null], "600 K": [0.085, 0.85, 8.0, null], "900 K": [0.083, 0.83, 7.9, null]}, "conductivity_over_relaxation_time_by_axis_1e18_per_ohm_m_s": {"a": {"300 K": [0.092, 0.92, 8.6, null], "600 K": [0.09, 0.9, 8.5, null], "900 K": [0.088, 0.88, 8.4, null]}, "b": {"300 K": [0.08, 0.79, 7.3, null], "600 K": [0.078, 0.77, 7.2, null], "900 K": [0.075, 0.75, 7.1, null]}, "c": {"300 K": [0.09, 0.89, 8.4, null], "600 K": [0.088, 0.88, 8.3, null], "900 K": [0.086, 0.86, 8.2, null]}}, "fermi_level_above_the_conduction_band_bottom_eV": {"300 K": [-0.04, 0.04, 0.23, null], "600 K": [-0.13, 0.0, 0.23, null], "900 K": [-0.25, -0.06, 0.21, null]}, "conductivity_mass_in_electron_masses": {"300 K": [0.32, 0.32, 0.35, null], "600 K": [0.33, 0.33, 0.35, null], "900 K": [0.34, 0.34, 0.36, null]}, "seebeck_mass_in_electron_masses": {"300 K": [0.32, 0.32, 0.32, null], "600 K": [0.32, 0.32, 0.33, null], "900 K": [0.32, 0.32, 0.33, null]}, "highest_power_factor_over_relaxation_time_1e10_W_per_m_K2_s": {"300 K": 2.4, "600 K": 6.5, "900 K": 12}, "doping_at_that_power_factor_per_cm3": {"300 K": 2e+19, "600 K": 4e+19, "900 K": 8e+19}, "seebeck_coefficient_at_that_power_factor_microvolt_per_K": {"300 K": -131, "600 K": -135, "900 K": -134}, "gap_of_these_bands_eV": 5.2}, "structure": {"cell": {"a": 2.958, "b": 4.346, "c": 4.905}, "sites": [["Ga", "2a", 0, 0.2216, 0], ["O", "2a", 0, 0.0068, 0.3473], ["O", "2a", 0, 0.4983, 0.642], ["H", "2a", 0, 0.3117, 0.5184]], "relaxed_in": "r²SCAN", "starting_structure": "a calculated one from the Materials Project"}, "ground_state": {"method": "r²SCAN", "program": "dft", "energy_above_hull_meV_per_atom": 14, "magnetic_order": "none"}, "notes_on_the_results": {"notes": ["The bands are r²SCAN's, corrected by a fit to HSE06's own levels at 76 k-points. Near the edges the fit misses a point that is left out of it by about 3 meV, on average.", "The bands have a gap of 5.20 eV, against a gap of 4.08 eV in r²SCAN with spin–orbit coupling.", "Within 0.3 eV of their bottom, the conduction bands have minima at Γ (one valley).", "A null Seebeck coefficient at one doping is where the Fermi level would lie over 0.5 eV beyond the gap, which wasn't calculated.", "The remaining notes are on the crystal's structure and ground state.", "The crystal lies 14 meV per atom above another structure of this formula, a measured one (COD 2106422) in space group Pnma."]}, "run_times": {"this_property": ["r²SCAN+SOC single point with band energies, 2 runs (8 atoms, 144 k-points): 14 s (bands at 117 k-points) and 23 s (bands at 196 k-points) on 16 vCPUs (Intel Xeon).", "r²SCAN+SOC single point with band energies, 4 runs (8 atoms, 144 k-points): from 14 s (bands at 5 k-points) to 26 s (bands at 40 k-points) on 4 vCPUs (Intel Xeon), summing to 77 s.", "Gaussian-process model of a hybrid's correction to the bands, 3 runs: 3 to 4 s each on 4 vCPUs (AMD EPYC), summing to 10 s.", "HSE06+SOC single point with band energies, 2 runs (8 atoms, 108 k-points, light settings): 56 s (bands at 28 k-points) and 72 s (bands at 20 k-points) on 16 vCPUs (Intel Xeon).", "BoltzTraP2, band interpolation and Boltzmann transport (8 atoms, 14 bands, 326 irreducible k-points): 10 s on 4 vCPUs (AMD EPYC).", "BoltzTraP2, band interpolation and search for valleys (8 atoms, 14 bands, 326 irreducible k-points): 6 s on 4 vCPUs (AMD EPYC).", "Together these used 51 vCPU-minutes."]}}